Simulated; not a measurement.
{"formula": "(NH4)2NaCrF6", "space_group": "Fm-3m", "property": "effective masses", "method": {"name": "r²SCAN+U without spin–orbit coupling or phonons, as the bare bands' conductivity masses, averaged over each edge's carriers at 300 K", "program": "The DFT code and BoltzTraP2 26.3.1"}, "notes": ["The distance to the next band is the least at one k-point, among the states within 0.1 eV of the edge.", "A density-of-states mass is that of one band with both spins which would hold as many carriers.", "The moments are held in their order, which a real crystal may have lost at 300 K. Another order, even of nearly the same energy, can halve or double a heavy mass.", "These masses can depend strongly on the U, and with the same U two codes differed by a quarter in one of our tests. Real carriers in such a crystal may hop as small polarons, which are left out.", "The remaining notes are on the crystal's structure and ground state.", "In our tests on five chlorides and bromides, the gap in r²SCAN with a U was up to 1.5 eV too narrow. We have tested no fluoride, whose gap may be several eV too narrow.", "r²SCAN+U can choose the wrong magnetic order, or give one to a crystal that really has none."], "caution": "Some of these results are doubtful; see the notes after them.", "values": {"electron_mass_mₑ": 3.7, "electron_density_of_states_mass_mₑ": 4.2, "effective_density_of_conduction_states_at_300_K_per_cm3": 2.1e+20, "conduction_bottom_at": "X", "distance_to_the_next_conduction_band_of_its_spin_eV": 0.17, "distance_to_the_conduction_bottom_of_the_other_spin_eV": 0.81, "hole_mass_mₑ": 24, "hole_density_of_states_mass_mₑ": 26, "effective_density_of_valence_states_at_300_K_per_cm3": 3.4e+21, "valence_top_at": "X", "distance_to_the_next_valence_band_of_its_spin_eV": 0.0, "distance_to_the_valence_top_of_the_other_spin_eV": 2.23}, "structure": {"cell": {"a": 8.476}, "sites": [["Na", "4a", 0, 0, 0], ["Cr", "4b", 0.5, 0.5, 0.5], ["N", "8c", 0.25, 0.25, 0.25], ["H", "32f", 0.3195, 0.3195, 0.3195], ["F", "24e", 0.2744, 0, 0]], "relaxed_in": "r²SCAN+U (U = 1 eV on Cr)", "starting_structure": "a calculated one from the Materials Project"}, "ground_state": {"method": "r²SCAN+U", "program": "dft", "energy_above_hull_meV_per_atom": 0, "magnetic_order": "ferromagnetic", "kind_of_order_is_decided_in_this_method": false}, "notes_on_the_results": {"notes": ["Two bands of one spin meet at the valence top.", "The remaining notes are on the crystal's structure and ground state.", "The magnetic order is undecided, since the lowest states are too close to rank with confidence.", "The gap depends on the order: in r²SCAN+U and on the same k-points, another state, with opposed spins and no net moment, has a gap that is 0.07 eV wider."], "on_the_method": {"known_error": "We have no test on magnets or on bands as narrow as its electrons' and holes', whose masses depend strongly on the functional and the U, and whose real carriers often hop as small polarons."}}, "run_times": {"this_property": ["r²SCAN+U single point with band energies, 4 runs (18 atoms, 432 k-points, spin-polarised): from 6 s (bands at 20 k-points) to 28 s (bands at 320 k-points) on 16 vCPUs (AMD EPYC), summing to 61 s.", "r²SCAN+U single point with band energies, 2 runs (18 atoms, 432 k-points, spin-polarised): 12 s (bands at 7 k-points) and 13 s (bands at 1 k-point) on 4 vCPUs (AMD EPYC).", "BoltzTraP2, band interpolation and Boltzmann transport (18 atoms, 5 bands, 87 irreducible k-points): 6 s on 4 vCPUs (Intel Xeon).", "Together these used 18 vCPU-minutes."]}}